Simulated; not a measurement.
{"formula": "CrFeB", "space_group": "Ima2", "property": "magnetic moments under pressure", "method": {"name": "r²SCAN, from cells of slightly less and more volume with the shape and atoms relaxed, at 0 K", "program": "dft", "known_error": "In our tests of r²SCAN on three strongly magnetic metals, the net moment's fall with pressure was within 12% of the measured one in two of them, but three times too small in YFe₂, and in 29 crystals whose d ln m/d ln V was 1 or more, another meta-GGA found no magnetic order in half, and typically differed by a factor of two in the rest."}, "notes": ["r²SCAN can give V, Cr or Mn moments that are too large, or that the real metal lacks, and may then make it far too soft. In one test, on ten metals in which a third or more of the atoms were of those elements and had at least 1 μB, three bulk moduli were 24 to 43% below the measured ones, and the rest within 18%.", "The remaining notes are on the crystal's structure and ground state.", "r²SCAN puts the magnetic metals Cr, Fe and Co too low in energy beside many of their compounds, so one that has been made can seem unstable, most of all where that element is among its competing phases.", "r²SCAN can give a metal moments that are too large, or that the real one lacks, and can choose the wrong order."], "caution": "The crystal's structure or ground state is in some doubt; see the notes after the results.", "structure": {"cell": {"a": 4.206, "b": 5.119, "c": 5.108}, "sites": [["Cr", "4b", 0.25, 0.161, 0], ["Fe", "4b", 0.25, 0.6678, 0.1823], ["B", "4a", 0, 0, 0.3486]], "relaxed_in": "r²SCAN", "starting_structure": "a calculated one from the Open Quantum Materials Database"}, "values": {"log_moment_slope_with_log_volume": 2.87, "hydrostatic_bulk_modulus_GPa": 211}, "ground_state": {"method": "r²SCAN", "program": "dft", "energy_above_hull_meV_per_atom": 114, "magnetic_order": "antiferromagnetic"}, "notes_on_the_results": {"notes": ["With 2% less and more volume (steps of 0.02 in ln V), and the shape and atoms relaxed, in the same magnetic order, the pressure changes by +4.44 and −3.99 GPa, which is a bulk modulus of 211 GPa. Each 1% of volume changes a by 0.34%, b by 0.32% and c by 0.34%.", "The integral of the spin density's size, which is 1.20 μB per atom, changes by −5.77% when squeezed and by +5.69% when stretched, so d ln m/d ln V is 2.87.", "The remaining notes are on the crystal's structure and ground state.", "Learned potentials relaxed some other structures of this formula and put them higher, and DFT didn't calculate them, so one may still be lower."]}, "run_times": {"this_property": ["r²SCAN relaxation in a fixed cell, 6 runs (6 atoms, 1,536 k-points, spin-polarised): from 21 s (1 step) to 43 s (4 steps) on 16 vCPUs (AMD EPYC), summing to 3.2 min."]}}